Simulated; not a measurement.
{"formula": "Ba6H8S", "space_group": "R-3", "property": "band gap", "method": {"name": "HSE06, without phonons or spin–orbit coupling", "program": "dft", "known_error": "In our tests HSE06 and r²SCAN disagreed on which magnets are half-metals, as on Co₂MnSi and Co₂FeSi, and we have no test of one spin's gap against measurement."}, "notes": ["HSE06 exaggerates a metal's splitting of the spins, and can make a half-metal of one that really has no such gap, or no moments.", "The calculation keeps the crystal's symmetry, so it could miss a gap that needs orbitals or charges to order, or atoms to pair.", "The remaining notes are on the crystal's structure and ground state.", "r²SCAN can give a metal moments that are too large, or that the real one lacks, and can choose the wrong order."], "caution": "The crystal's structure or ground state is in some doubt; see the notes after the results.", "structure": {"cell": {"a": 7.659, "c": 21.264}, "sites": [["Ba", "18f", 0.0018, 0.3385, 0.2458], ["H", "6c", 0, 0, 0.3341], ["H", "18f", 0.0029, 0.3404, 0.4538], ["S", "3a", 0, 0, 0]], "relaxed_in": "r²SCAN", "starting_structure": "a calculated one from the Alexandria database"}, "values": {"band_gap_eV": 0.0, "gap_of_one_spin_eV": 3.66}, "ground_state": {"method": "r²SCAN", "program": "dft", "energy_above_hull_meV_per_atom": 38, "band_gap_eV": 0.0, "magnetic_order": "ferromagnetic", "kind_of_order_is_decided_in_this_method": false}, "notes_on_the_results": {"notes": ["The valence and conduction bands overlap, by at least 0.20 eV.", "It is a half-metal in HSE06: the minority spin has a gap of 3.66 eV, with the Fermi level about 3.3 eV above the gap's lower edge.", "In r²SCAN it is a half-metal too.", "The remaining notes are on the crystal's structure and ground state.", "The magnetic order is undecided, since a rougher run with opposed spins, which are slight within the atomic spheres, ended near or below parallel spins and wasn't followed up."]}, "run_times": {"this_property": ["HSE06 single point with band energies (15 atoms, 50 k-points, bands at 4 k-points, spin-polarised): 55 s on 16 vCPUs (Intel Xeon)."]}}